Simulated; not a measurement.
{"formula": "Ba3Rh2Ga9", "space_group": "Immm", "property": "Bader charges", "method": {"name": "r²SCAN, with Bader's analysis of the density", "program": "our DFT code", "known_error": "In our tests on over 100 crystals, our DFT code's and VASP's mean charges of an element differed by 0.01 e in the median, and by about 0.3 e at most, in perchlorates, where our DFT code's match a calculation with all the electrons."}, "notes": ["Sites are numbered by element in the order of the structure's list, and are given only where an element's atoms differ by 0.05 e or more.", "A Bader charge is not an oxidation state: in a salt it's usually smaller, and in an alloy it also counts how the atoms share the space.", "Our own script averages the atoms' charges, and gives any maximum of the density on a bond between two like atoms of a non-metal or metalloid to those atoms.", "Electrons between the atoms, as in an electride, count as an atom's unless the density has a maximum there."], "structure": {"cell": {"a": 4.355, "b": 11.417, "c": 12.711}, "sites": [["Ba", "2a", 0, 0, 0], ["Ba", "4i", 0, 0, 0.302], ["Rh", "4h", 0, 0.228, 0.5], ["Ga", "2d", 0.5, 0, 0.5], ["Ga", "8l", 0, 0.2946, 0.1092], ["Ga", "8l", 0, 0.3188, 0.3228]], "relaxed_in": "r²SCAN", "starting_structure": "a calculated one from the Alexandria database"}, "values": {"mean_charges_e": {"Ba": 1.2, "Rh": -0.91, "Ga": -0.2}, "charges_of_unlike_sites_e": {"Ba1": 1.28, "Ba2": 1.16, "Ga1": -0.28, "Ga2": -0.08, "Ga3": -0.3}, "mean_basin_volumes_Å3": {"Ba": 27.1, "Rh": 22.9, "Ga": 21.0}}, "ground_state": {"method": "r²SCAN", "program": "our DFT code", "energy_above_hull_meV_per_atom": 101, "magnetic_order": "none"}, "run_times": {"this_property": ["Our DFT code, r²SCAN single point with Bader charges (14 atoms, 288 k-points): 13 s on 16 vCPUs (AMD EPYC)."]}}